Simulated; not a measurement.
{"formula": "Dy5Au2Bi", "space_group": "I4/mcm", "property": "Mössbauer parameters", "of": {"nucleus": "197Au"}, "method": {"name": "r²SCAN", "program": "our DFT code", "known_error": "Those of linear gold(I) were 11 to 38% too small, and those of square-planar gold(III) up to 1.9 mm/s off, most of all where the measured one is near zero."}, "notes": ["Spin–orbit coupling is left out, which can move the gradients at and beside Au and Bi. In our tests it moved some heavy elements' by next to nothing, and Bi's in Bi₂Se₃ by over half.", "The line was fitted to shifts from −1.47 to +2.45 mm/s, so one outside that range may be further off.", "The remaining notes are on the crystal's structure and ground state.", "Dy is calculated as trivalent, with its 4f electrons held in the core, so their moment and levels are left out. Its PAW file is pslibrary's, regenerated with an added f projector that was set by agreement with VASP.", "The ground state's values with spin–orbit coupling are our DFT code's without it, plus the changes that VASP finds in r²SCAN, since our DFT code can't add it with our PAW files that hold 4f electrons in the core."], "structure": {"cell": {"a": 8.094, "c": 13.047}, "sites": [["Dy", "4c", 0, 0, 0], ["Dy", "16l", 0.1541, 0.6541, 0.1399], ["Au", "8h", 0.3619, 0.8619, 0], ["Bi", "4a", 0, 0, 0.25]], "relaxed_in": "r²SCAN", "starting_structure": "a calculated one from the Materials Project"}, "values": {"sites": {"Au": {"isomer_shift_mm_per_s": null, "quadrupole_splitting_mm_per_s": -1.97, "Vzz_1e21_V_per_m2": -17.4, "asymmetry": 0.65, "Vzz_axis": "at right angles to c"}}}, "ground_state": {"method": "r²SCAN", "program": "our DFT code", "energy_above_hull_meV_per_atom": null, "magnetic_order_without_4f_moments": "none"}, "notes_on_the_results": {"notes": ["The parameters are for atoms at rest. Velocities are for the γ ray of 77.3 keV. The splitting has the sign of eQVzz, for the ground level's tabulated quadrupole moment Q of +547 mb (Stone, IAEA, INDC(NDS)-0833, 2021).", "At Au the isomer shift comes out as +6.72 mm/s.", "By Löwdin's projections in our DFT code, Au's d orbitals hold 9.49 electrons, and dxy + dx²−y² − (dxz + dyz)/2 − dz² is +0.02, with z along the axis of Vzz. These counts move charge from anions to cations, so they compare only between sites with like neighbours, and to about 0.03 electron. A positive imbalance makes Vzz more positive, but uneven p orbitals, which aren't counted, often outweigh it.", "The isomer shift is against a source in Pt, from the density at the nucleus by a straight line that is fitted to the measured shifts of 12 sites. It misses those by nearly a fifth of their range, so the shift isn't given as a value. Any hyperfine field from the 4f moments of Dy is left out.", "The remaining notes are on the crystal's structure and ground state.", "We don't give the energy above the hull, which is in doubt."]}, "run_times": {"this_property": ["Our DFT code, r²SCAN single point with electric field gradients (16 atoms, 432 k-points): 2.4 min on 4 vCPUs (Intel Xeon).", "Our DFT code, r²SCAN single point with electric field gradients on a coarser k-mesh as a check (16 atoms, 200 k-points): 91 s on 4 vCPUs (Intel Xeon).", "Our DFT code, r²SCAN single point (16 atoms, 200 k-points): 50 s on 4 vCPUs (AMD EPYC).", "Together these used 19 vCPU-minutes."]}}